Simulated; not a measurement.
{"formula": "CaC2", "space_group": "C2/m", "property": "phonon spectrum", "method": {"name": "harmonic phonons by finite displacements in r²SCAN", "program": "The DFT code for the forces and phonopy 4.13 for the interpolation, with our own scripts for the force constants and sums", "known_error": "In our tests of r²SCAN on insulators without moments, the highest optical frequency at Γ, without any longitudinal shift, was typically 1.3% from the measured one (91 crystals) and the entropy at 298 K 1.2% (62), with nine in ten within about 6 and 4%, but one soft polar mode was 30% too low."}, "notes": ["The force constants are from frozen waves at 14 distinct wavevectors, on a superlattice that is at least 14 Å across.", "The LO–TO splitting is from Born charges and ε∞ found by perturbation theory with r²SCAN.", "The sums over the modes are given whether or not the crystal survives to each temperature, and leave out anharmonicity and thermal expansion.", "An instability between the calculated wavevectors could be missed, as could a weak one to a uniform strain.", "The Debye temperature is that of a Debye spectrum with the same mean frequency, and can lie far from the usual one, which rests on the sound waves.", "The dispersion's lines are in the reciprocal axes of the conventional cell, and run from Γ up to the wave that doubles the primitive cell. A point with * is interpolated, which is least sure for the lowest branches, and can make a real mode imaginary. At ζ = 0 the longitudinal modes have their shift for that direction.", "Wavevectors q are in the reciprocal axes of the conventional cell.", "The remaining notes are on the crystal's structure and ground state.", "The gap in r²SCAN is typically 20 to 30% too narrow, by our tests."], "structure": {"cell": {"a": 7.172, "b": 3.824, "c": 7.393, "beta": 107.03}, "sites": [["Ca", "4i", 0.2033, 0, 0.2465], ["C", "4i", 0.0792, 0, 0.5641], ["C", "4i", 0.4516, 0, 0.058]], "relaxed_in": "r²SCAN", "starting_structure": "a calculated one from the Materials Project"}, "values": {"has_imaginary_modes": false, "highest_frequency_cm-1": 1933, "optical_frequencies_at_gamma_cm-1": [94, 171, 204, 238, 238, 242, 252, 264, 272, 298, 314, 332, 350, 1921, 1931], "frequencies_at_zone_boundary_cm-1": {"q = (0, 0, 1/2)": [53, 74, 103, 118, 136, 146, 231, 245, 255, 261, 273, 283, 306, 320, 388, 391, 1921, 1931], "q = (1, 0, 0)": [97, 128, 132, 171, 180, 208, 217, 230, 237, 237, 264, 268, 281, 315, 334, 338, 1924, 1933], "q = (1, 0, 1/2)": [99, 133, 145, 169, 183, 184, 212, 220, 243, 258, 278, 281, 285, 298, 322, 332, 1924, 1933], "q = (1/2, 1/2, 1/2)": [112, 116, 138, 178, 196, 202, 236, 244, 257, 268, 270, 287, 303, 307, 342, 344, 1922, 1932], "q = (1/2, 1/2, 0)": [118, 130, 142, 145, 192, 223, 248, 249, 258, 264, 272, 277, 306, 307, 334, 341, 1922, 1932]}, "dispersion_cm-1": {"(ζ, 0, 0)": {"ζ = 0": [0, 0, 0, 94, 171, 204, 237, 238, 242, 264, 272, 281, 315, 332, 350, 408, 1921, 1931], "ζ = 1/4*": [18, 58, 78, 104, 172, 189, 227, 247, 253, 264, 268, 280, 310, 322, 340, 403, 1921, 1931], "ζ = 1/2": [51, 110, 122, 146, 156, 188, 221, 239, 252, 260, 272, 282, 290, 304, 325, 389, 1922, 1932], "ζ = 3/4*": [83, 131, 134, 152, 181, 206, 218, 228, 230, 250, 270, 276, 279, 310, 317, 366, 1923, 1933], "ζ = 1": [97, 128, 132, 171, 180, 208, 217, 230, 237, 237, 264, 268, 281, 315, 334, 338, 1924, 1933]}, "(0, ζ, 0)": {"ζ = 0": [0, 0, 0, 94, 171, 204, 237, 242, 245, 252, 272, 298, 315, 332, 350, 414, 1921, 1931], "ζ = 1/4*": [50, 65, 137, 142, 158, 199, 234, 239, 259, 266, 267, 298, 305, 328, 332, 394, 1921, 1931], "ζ = 1/2": [94, 122, 139, 181, 204, 223, 233, 241, 251, 257, 268, 285, 314, 322, 326, 340, 1922, 1932], "ζ = 3/4*": [102, 161, 165, 170, 187, 200, 222, 233, 235, 256, 260, 285, 300, 314, 323, 328, 1923, 1933], "ζ = 1": [97, 128, 132, 171, 180, 208, 217, 230, 237, 237, 264, 268, 281, 315, 334, 338, 1924, 1933]}, "(0, 0, ζ)": {"ζ = 0": [0, 0, 0, 94, 171, 204, 237, 238, 243, 264, 272, 286, 315, 332, 350, 407, 1921, 1931], "ζ = 1/8*": [18, 29, 36, 92, 167, 199, 236, 240, 245, 264, 272, 285, 313, 327, 356, 406, 1921, 1931], "ζ = 1/4*": [35, 58, 72, 85, 155, 187, 234, 243, 250, 263, 272, 284, 310, 323, 368, 403, 1921, 1931], "ζ = 3/8*": [47, 78, 85, 105, 138, 167, 232, 244, 254, 261, 273, 283, 307, 321, 379, 397, 1921, 1931], "ζ = 1/2": [53, 74, 103, 118, 136, 146, 231, 245, 255, 261, 273, 283, 306, 320, 388, 391, 1921, 1931]}}, "density_of_states": {"bin_width_cm-1": 100, "percent_of_modes": [5, 25, 39, 19, 0, 0, 0, 0, 0, 0, 0, 0, 0, 0, 0, 0, 0, 0, 0, 11]}, "mean_frequency_cm-1": 420, "mean_frequency_by_element_cm-1": {"Ca": 188, "C": 536}, "debye_temperature_of_the_mean_frequency_K": 806, "widest_gap_cm-1": 1505, "branch_groups": [{"branches": 16, "range_cm-1": [0, 416], "kinetic_energy_percent": {"C": 63, "Ca": 37}}, {"branches": 1, "range_cm-1": [1921, 1924], "kinetic_energy_percent": {"C": 100}}, {"branches": 1, "range_cm-1": [1931, 1933], "kinetic_energy_percent": {"C": 100}}], "zero_point_energy_meV_per_atom": 78.1, "vibrational_free_energy_meV_per_atom": {"50 K": 78, "100 K": 76, "200 K": 65, "298 K": 46, "600 K": -50, "1000 K": -231}, "vibrational_entropy_J_per_K_mol_atoms": {"50 K": 1.2, "100 K": 5.5, "200 K": 15.2, "298 K": 22.7, "600 K": 37.4, "1000 K": 49.1}, "isochoric_heat_capacity_J_per_K_mol_atoms": {"50 K": 3.0, "100 K": 10.0, "200 K": 17.4, "298 K": 19.8, "600 K": 22.1, "1000 K": 23.5}, "isochoric_specific_heat_at_298_K_J_per_g_K": 0.928, "mean_on_site_force_constant_N_per_m": {"Ca": 97, "C": 480}, "rms_displacement_along_one_axis_at_298_K_Å": {"Ca": 0.104, "C": 0.122}, "rms_displacement_along_one_axis_at_0_K_Å": {"Ca": 0.052, "C": 0.073}, "rms_displacement_by_axis_at_298_K_Å": {"Ca": {"a": 0.102, "b": 0.105, "c": 0.103}, "C": {"a": 0.112, "b": 0.14, "c": 0.11}}}, "measured": ["Measured on CaC2 (tetragonal C11, I4/mmm): heat capacity 62.34 J/(mol K) (298 K).", "Measured on CaC2 (C11, I4/mmm): heat capacity 62.7 J/(mol K), or 20.9 J/(K·mol of atoms) (298 K).", "Measured on CaC2 (I4/mmm): heat capacity 62.72 J/(mol K) (single crystal, 298 K).", "Measured on CaC2 (I4/mmm): highest zone-centre phonon 1858 cm⁻¹ (Raman).", "Measured on CaC2 (C11, I4/mmm): standard entropy 70 J/(mol K), or 23.3 J/(K·mol of atoms) (298 K).", "Measured on CaC2 (I4/mmm): standard entropy 69.96 J/(mol K) (298 K)."], "ground_state": {"method": "r²SCAN", "program": "dft", "energy_above_hull_meV_per_atom": 90, "magnetic_order": "none"}, "notes_on_the_results": {"notes": ["The optical frequencies at Γ are without the shift of the longitudinal modes, which takes none above the highest.", "The zone's boundary is listed only where a wave doubles the cell. The softest mode there has 58% of its kinetic energy on Ca and 42% on C, and moves the atoms mostly along b. C moves furthest."]}, "run_times": {"this_property": ["r²SCAN single point, 49 runs: from 11 s (6 atoms, 192 k-points) to 24 s (12 atoms, 96 k-points) on 4 vCPUs (AMD EPYC), summing to 14 min.", "r²SCAN single point, 58 runs (24 atoms, 48 k-points): 7 to 17 s each on 16 vCPUs (AMD EPYC), summing to 12 min.", "r²SCAN DFPT permittivity and Born charges with their ground state (6 atoms, 100 k-points, further k-points of its own for the field's response): 4 s on 16 vCPUs (AMD EPYC).", "phonopy, phonon spectrum and thermal properties from given force constants (6 atoms): 3 s on 4 vCPUs (Intel Xeon).", "phonopy, phonon density of states from given force constants (6 atoms): 2 s on 4 vCPUs (Intel Xeon).", "phonopy, phonon dispersion from given force constants (6 atoms): 1 s on 4 vCPUs (Intel Xeon).", "Together these used 4.1 vCPU-hours."]}}